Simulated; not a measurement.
{"formula": "Ag2PdCr2S6", "space_group": "C2/m", "property": "electronic permittivity and Born charges", "method": {"name": "HSE06 perturbation theory, with the ions held, on the structure from r²SCAN, in its magnetic order", "program": "dft", "known_error": "In our tests of HSE06 on 15 magnetic insulators, beside four in which it gave no value or didn't finish, the electronic permittivity was typically 6% from the measured one, and no crystal's mean error was much over 10%, except in two compounds of Eu, whose values were 20 and 51% too high."}, "notes": ["The indices and the reflectance, at normal incidence, hold well below the gap and above the vibrations, and the polarisability is by Clausius and Mossotti's relation. A single permittivity is a mean over directions, and the single index and the reflectance follow from the mean electronic permittivity. The principal indices are listed lowest first, and the birefringence is their spread.", "Tensors have x along a and y in the plane of a and b, and a Born tensor is that of the atom at its site's listed position, with a row for each direction of the field. An element's sites are numbered in the structure's order.", "The structure's stability wasn't tested in HSE06.", "The remaining notes are on the crystal's structure and ground state.", "r²SCAN can choose the wrong magnetic order, or give one to a crystal that really has none."], "caution": "Some of these results are doubtful; see the notes after them.", "values": {"electronic_permittivity": 8.2, "refractive_index": 2.86, "principal_refractive_indices": [2.518, 3.014, 3.029], "birefringence": 0.511, "reflectance_below_the_gap": 0.233, "electronic_polarisability_Å3_per_formula_unit": 37.9, "electronic_permittivity_tensor": [[9.08, 0, -0.04], [0, 9.18, 0], [-0.04, 0, 6.34]], "born_charges_e": [{"site": "Ag", "mean": 0.66, "tensor": [[0.44, 0, 0], [0, 0.42, 0], [-0.14, 0, 1.11]]}, {"site": "Pd", "mean": 1.33, "tensor": [[1.87, 0, -0.07], [0, 2.18, 0], [-0.38, 0, -0.05]]}, {"site": "Cr", "mean": 2.22, "tensor": [[3.28, 0, 0.06], [0, 2.95, 0], [0.32, 0, 0.44]]}, {"site": "S1", "mean": -1.32, "tensor": [[-1.92, 0, -0.18], [0, -1.56, 0], [0.01, 0, -0.49]]}, {"site": "S2", "mean": -1.11, "tensor": [[-1.37, 0.03, 0.08], [-0.08, -1.45, 0.24], [0, 0.11, -0.52]]}]}, "structure": {"cell": {"a": 6.089, "b": 10.389, "c": 7.16, "beta": 96.99}, "sites": [["Ag", "4g", 0, 0.1507, 0], ["Pd", "2c", 0, 0, 0.5], ["Cr", "4h", 0, 0.3426, 0.5], ["S", "4i", 0.3542, 0, 0.6917], ["S", "8j", 0.1403, 0.1678, 0.3223]], "relaxed_in": "r²SCAN", "starting_structure": "a calculated one from the Alexandria database"}, "ground_state": {"method": "r²SCAN", "program": "dft", "energy_above_hull_meV_per_atom": 52, "magnetic_order": "antiferromagnetic"}, "notes_on_the_results": {"notes": ["Where the gap without exact exchange is narrow or closed, as it is here, HSE06's electronic permittivity can be far off.", "The remaining notes are on the crystal's structure and ground state.", "Without a U, the gap in r²SCAN of a compound with moments on an open d shell can be several times too narrow."]}, "run_times": {"this_property": ["HSE06 single point (22 atoms, 24 k-points, spin-polarised): 74 s on 16 vCPUs (Intel Xeon).", "HSE06 DFPT permittivity and Born charges with their ground state (22 atoms, 24 k-points, further k-points of its own for the field's response, spin-polarised): 27 min on 32 vCPUs (Intel Xeon).", "Together these used 15 vCPU-hours."]}}